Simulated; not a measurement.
{"property": "binding of a point defect to a dislocation", "host": "InP", "host_structure": "zinc-blende", "dislocation": "Lomer edge dislocation", "burgers_vector": "1/2⟨110⟩, 4.18 Å long", "line": "⟨110⟩", "glide_plane": "{001}", "core": "In core", "form": "5/7 ring (rings as seen along the line)", "defect": "Sn in place of In", "series": ["Substitutes for In, and its vacancy, at the Lomer edge dislocation (In core) in InP, by defect", "Sn in place of In at the dislocations of InP, by dislocation"], "definition": "The defect's energy in the perfect crystal less that at its best place found at the core, each over the same cell without it, so that a positive value means attraction. The defect is defined by the atoms added and removed, and may take any shape. The main value has the Fermi level at the middle of each method's own gap, and on each side the charge that HSE06 makes stable there, among those found. The cores' own bands keep their filling.", "cell": "A periodic cell of 560 atoms, 16.7 Å long along the line, has two straight dislocations of opposite sign. Each lies 21 Å from the nearest other, and the cell was strained to cancel its mean stress, except along the line. The two cores are chemically unlike, and can carry opposite charges, which shifts each one's electrostatic potential. One dislocation takes the defect.", "method": "Plane-wave PAW DFT in our DFT code, at 0 K, with no vibrations or spin–orbit coupling. Every run has a cutoff of 330 eV (the middle of its fade, and below the program's default for many elements) and Gaussian smearing of 0.01 eV. r²SCAN relaxed the structures, at its own lattice. The values in HSE06 and a dielectric-dependent r²SCAN hybrid (10.3% exact exchange, which is 1/ε∞ in r²SCAN) are single points on those. Each supercell's energy follows our DFT code's search for lower electronic states, magnetic ones included. The reference is a perfect supercell of 576 atoms with the same length along the line. Forces are under 0.02 eV/Å, at the k-point (¼, ¼, ¼). Charged cells have Kumagai and Oba's correction, with r²SCAN's static permittivity (a mean of 12.7), and the two cells are aligned by the potential at the atoms farthest from the cores. A charge counts only where our own test finds its carriers bound to the defect, and not spread through the cell or along a core. A carrier that only a hybrid's own relaxation would trap is missed.", "search": "At the core the learned potential PET-MAD made 54 relaxations, from unlike sites and from random leaps. At each charge of the main search another learned potential relaxed 32 starts. DFT relaxed 12 structures: the lowest of those and some sites picked for their strain or bonding, and at other charges its own lowest and some with a bond opened. The perfect crystal was searched likewise, with 3 in DFT.", "known_errors": "This kind of calculation missed its small check against measurements. In Si, r²SCAN binds neutral O 44% and neutral B 90% more strongly than measured, and neutral Au 53% more weakly, though measurements average over sites. A weaker check of sites, mostly against images of nitride alloys, passed with 9 of 10: in eight cases in GaN, AlN and diamond (four from one experiment) r²SCAN puts the solute on the observed side of the core, as its size alone would, and in GaN it picks the dislocation that gathers more Al, but not the one that gathers more Mg. Binding energies in other hosts, and the charge levels, are unchecked. In 15 repeats, a cell with 1.8 times the atoms changed r²SCAN's binding by 0.025 eV (3%) on average, and by up to 0.08 eV (20%) for a charged dopant in GaAs. In 5, a longer line changed it by 0.016 eV (1%) on average. In 29 random cases, two searches from different seeds, one twice as wide and neither with exchanges of atoms, gave main values within 0.05 eV in 25. For a vacancy and an interstitial in SiC they differed by 0.6 and 0.7 eV (19 and 66%). In 6 cases the energy at some charge differed by over 0.1 eV, so the other charges and the levels are less sure. On 67 bindings in 14 semiconductors, r²SCAN in VASP differed by 0.024 eV (2%) on average, and at most by 0.18 eV (43%), for Cu in InP. That leaves out five in which VASP ended in another spin state, and those in which it gave no value. In 58 tests of r²SCAN, PBEsol and RPBE on small cells, these settings gave forces within 0.5% of those at 600 eV with the default cores.", "doubts": ["A charged defect's binding here includes the electrostatic potential of a charged line, which depends on the distance to the other core, and in a real crystal on its screening.", "Some of these results are doubtful; see the notes after them."], "charge": {"at_the_core": 1, "in_the_perfect_crystal": 1}, "binding_energy_eV": {"r²SCAN": 0.97, "HSE06": 1.01, "dielectric-dependent r²SCAN hybrid": 1.01}, "agreement": "All find attraction. They span 0.04 eV, or 4% of their mean size.", "by_charge": {"+2": {"r²SCAN at the core": "3 P + 1 In at 2.51–2.83 Å, 1.0 μB, but not stable while the clean core is neutral, so the core itself may hold these carriers", "r²SCAN in the perfect crystal": "not calculated"}, "+1": {"r²SCAN at the core": "3 P + 1 In at 2.51–2.83 Å, 0.0 μB", "r²SCAN in the perfect crystal": "4 P at 2.54 Å, 0.0 μB", "binding_eV": {"r²SCAN": 0.97, "HSE06": 1.01}}, "0": {"r²SCAN at the core": "leaves electrons in a band", "r²SCAN in the perfect crystal": "leaves electrons in a band"}, "−1": {"r²SCAN at the core": "leaves electrons in a band", "r²SCAN in the perfect crystal": "leaves electrons in a band"}}, "charge_levels": {"about": "Transitions between the charges that count, in eV above the perfect crystal's valence edge, so with no shallow, hydrogen-like ones. HSE06 has only the charges that r²SCAN makes stable, or nearly so, in or near its gap, at the core or in the crystal. The core's are given only within the window in which the clean core stays neutral, as judged by the clean array's bands and by opening a bond to trap two carriers.", "r²SCAN": {"crystal's_gap": 1.03, "in_the_perfect_crystal": "none found", "window": [0.37, 0.61], "at_the_core": "none found", "binding_eV_with_the_Fermi_level_at_the_window's_ends": [0.97, 0.97]}, "HSE06": {"crystal's_gap": 1.36, "in_the_perfect_crystal": "none found", "window": [0.59, 0.91], "at_the_core": "none found", "binding_eV_with_the_Fermi_level_at_the_window's_ends": [1.01, 1.01]}}, "by_place": {"about": "r²SCAN's binding at each unlike place that it relaxed, with the charge +1 there and in the perfect crystal. ", "columns": ["x from the core's middle (Å)", "y", "the clean site's volume (% over the crystal's)", "nearest atoms", "binding (eV)"], "rows": [[-1.4, -2.1, 5.7, "3 P + 1 In at 2.51–2.83 Å", 0.97], [0.0, -4.9, -9.2, "4 P at 2.47–2.50 Å", 0.77], [10.4, 7.4, -0.2, "4 P at 2.51–2.56 Å", 0.0, "between the dislocations"], [0.0, 4.0, 9.9, "4 P at 2.60–2.64 Å", -0.06]]}, "structures_in_r²SCAN": {"about": "Of the main states. Atoms are given in Å from the guest, with z along the line, and at the core y normal to {001}. The crystal's nearest neighbours are 2.56 Å apart. A Löwdin charge depends on its basis, and suits only a comparison of the two places.", "clean_core": {"period_ang": 4.18, "in_8.35_ang_of_line": {"rings_of_3_4_5_or_7_atoms": {"5": 4, "7": 4}, "atoms_without_their_four_usual_neighbours": {"In bonded to 1 In and 3 P": 4}}, "shortest_and_longest_bonds_ang": {"In–P": [2.47, 2.79], "In–In": [2.74, 2.74]}, "least_and_greatest_bond_angle_deg": [99, 133]}, "at_the_core": {"ang_from_the_core's_middle": 2.5, "side": "the extra half-plane's (compressed)", "clean_site's_Voronoi_volume_percent_over_the_crystal's": 5.7, "clean_site's_neighbours": {"In": 1, "P": 3}, "electron's_potential_energy_at_the_clean_site_over_the_far_atoms'_eV": 0.84, "nearest_atoms": "3 P + 1 In at 2.51–2.83 Å", "ang_off_its_site": 0.05, "host_atoms_that_moved_over_0.3_bonds": 0, "Lowdin_charge_e": 0.4, "moment_added_to_the_cell_muB": 0.0, "charge_correction_eV": 0.06, "atoms": ["Sn 0.00 0.00 0.00", "P -1.70 1.85 0.00", "P -0.60 -1.31 2.08", "P -0.59 -1.31 -2.08", "In 2.83 -0.03 0.00", "In 1.35 -2.89 2.09", "In 1.35 -2.89 -2.10", "In -3.97 0.41 0.00", "In -1.14 3.29 -2.10", "In -1.14 3.29 2.10", "P 3.29 -1.33 2.12", "P 3.29 -1.33 -2.12", "In 0.00 0.08 4.19", "In 0.00 0.08 -4.19", "In -2.63 -2.75 -2.07", "In -2.63 -2.75 2.07", "P 1.35 -4.28 0.00"]}, "in_the_perfect_crystal": {"nearest_atoms": "4 P at 2.54 Å", "ang_off_its_site": 0.0, "host_atoms_that_moved_over_0.3_bonds": 0, "Lowdin_charge_e": 0.59, "moment_added_to_the_cell_muB": 0.0, "charge_correction_eV": 0.06, "atoms": ["Sn 0.00 0.00 0.00", "P -2.39 -0.85 0.00", "P 0.00 2.54 0.00", "P 1.20 -0.85 2.07", "P 1.20 -0.85 -2.07", "In -3.62 0.02 -2.12", "In 1.20 -3.44 -2.08", "In 3.64 0.02 -2.08", "In 3.64 0.02 2.08", "In 1.20 -3.44 2.08", "In -3.62 0.02 2.12", "In -1.22 3.41 2.12", "In -1.22 3.41 -2.12", "In -2.40 -3.44 0.00", "In 2.45 3.41 0.00", "In -0.02 0.02 4.20", "In -0.02 0.02 -4.20"]}}, "notes_on_the_results": {"doubts": ["So whatever happens over about 5 Å from a core may owe more to the cell than to a lone dislocation."]}, "run_times": ["r²SCAN relaxation of the host alone in the dipole's cell, with a search for lower electronic states, in our DFT code (560 atoms): 52 s on one H200.", "a search of a defect's sites and shapes, with the learned potential PET-MAD, 2 runs (560 to 576 atoms): 206 to 217 s each on 16 vCPUs (AMD EPYC).", "r²SCAN relaxation of the defect in the dipole's cell, with a search for lower electronic states, in our DFT code, 12 runs (560 atoms): 45 to 159 s each on one H100.", "relaxations with a learned potential, and not DFT, 7 runs (560 to 576 atoms): 4 to 9 s each on one shared H100.", "HSE06 single point of the defect in the dipole's cell, with a search for lower electronic states, in our DFT code, 2 runs (560 atoms): 111 to 117 s each on one H100.", "HSE06 single point of the host alone in the dipole's cell, with a search for lower electronic states, in our DFT code (560 atoms): 99 s on one H200.", "r²SCAN relaxation of carriers that the clean core traps, in the dipole's cell, with a search for lower electronic states, in our DFT code (560 atoms): 52 s on one H200.", "HSE06 single point of carriers that the clean core traps, in the dipole's cell, with a search for lower electronic states, in our DFT code (560 atoms): 107 s on one H100.", "r²SCAN relaxation of carriers that the clean core traps, in the dipole's cell, with a search for lower electronic states, in our DFT code (560 atoms): 63 s on one H100.", "dielectric-dependent r²SCAN hybrid single point of the defect in the dipole's cell, with a search for lower electronic states, in our DFT code (560 atoms): 144 s on one H100.", "dielectric-dependent r²SCAN hybrid single point of the host alone in the dipole's cell, with a search for lower electronic states, in our DFT code (560 atoms): 132 s on one H200.", "r²SCAN relaxation of the host alone in the perfect supercell, with a search for lower electronic states, in our DFT code (576 atoms): 46 s on one H100.", "r²SCAN relaxation of the defect in the perfect supercell, with a search for lower electronic states, in our DFT code, 3 runs (576 atoms): 51 to 76 s each on one H100.", "HSE06 single point of the defect in the perfect supercell, with a search for lower electronic states, in our DFT code (576 atoms): 124 s on one H100.", "HSE06 single point of the host alone in the perfect supercell, with a search for lower electronic states, in our DFT code (576 atoms): 111 s on one H200.", "dielectric-dependent r²SCAN hybrid single point of the defect in the perfect supercell, with a search for lower electronic states, in our DFT code (576 atoms): 165 s on one H100.", "dielectric-dependent r²SCAN hybrid single point of the host alone in the perfect supercell, with a search for lower electronic states, in our DFT code (576 atoms): 148 s on one H200."]}